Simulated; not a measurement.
{"formula": "YAuAl3", "space_group": "I4mm", "property": "surface energy and work function", "of": {"face": "(1 0 1)", "terminations": ["Y, with Al at 0.94 Å beneath it as cut", "Al, with Al at 0.58 Å and Au at 1.44 Å beneath it as cut"]}, "method": {"name": "r²SCAN on a slab", "program": "dft", "known_error": "In our r²SCAN tests, work functions were 0.2 eV too low on average and up to 0.7 (37 faces of 16 crystals), and five elements' mean surface energies within 21% of measurement; compounds' are untested."}, "notes": ["The surface stress is rough: in our test on one face of a metal, it went from 0.8 to 1.9 N/m with the mesh and the thickness.", "The cut breaks 24.2 Y–Al (3.13 to 3.57 Å), 12.1 Al–Al (2.66 to 2.96 Å), 8.1 Y–Au (3.29 Å) and 4.0 Au–Al (2.55 Å) bonds per nm², for the two new faces together.", "The slab's two sides differ, so its energy and stress are their means, and any pair of numbers is in the order of the terminations.", "The slab is bare and stoichiometric. A learned potential (PET-OMat) chose its cut and starting positions, from which r²SCAN relaxed it, with its middle held. A reconstruction may have been missed, and no other thickness was tried.", "The values leave out spin–orbit coupling."], "values": {"mean_surface_energy_J_per_m2": 1.45, "work_function_eV": [2.83, 4.47], "mean_tensile_surface_stress_averaged_over_directions_N_per_m": 1.7, "outer_atoms_move_out_from_slab_middle_A": [{"Y": -0.28}, {"Al": -0.12}]}, "structure": {"cell": {"a": 4.183, "c": 11.106}, "sites": [["Y", "2a", 0, 0, 0], ["Au", "2a", 0, 0, 0.371], ["Al", "2a", 0, 0, 0.5913], ["Al", "4b", 0, 0.5, 0.24]], "relaxed_in": "r²SCAN", "starting_structure": "a calculated one, made by putting other elements into a structure from the Materials Project or the Crystallography Open Database and relaxing it with the learned potential PET-OMat", "slab": {"atoms": 20, "thickness_A": 15.7, "surface_cell": {"a": 4.18, "b": 6.29, "gamma": 109.4}}}, "ground_state": {"method": "r²SCAN", "program": "dft", "energy_above_hull_meV_per_atom": 0, "magnetic_order": "none"}, "notes_on_the_results": {"notes": ["Another cut of this face gives 1.44 J/m², as the mean of its two sides."]}, "run_times": {"this_property": ["The learned potential PET-OMat, first guess at the structure, which DFT may not use (5 atoms): 7 s on 4 vCPUs (AMD EPYC).", "The learned potential PET-OMat, screening and relaxations of candidate slabs, 3 runs (at most 112 atoms): from 25 s (1 face) to 2.3 min (12 faces) on 16 vCPUs, summing to 3.3 min.", "r²SCAN relaxation in a fixed cell, 5 runs (cell with vacuum): from 14 s (15 atoms, 81 k-points, 4 steps) to 78 s (20 atoms, 81 k-points, 5 steps) on 16 vCPUs, summing to 4.0 min.", "r²SCAN single point, 6 runs: from 25 s (10 atoms, 1,105 k-points) to 1.9 min (30 atoms, 90 k-points, cell with vacuum) on 16 vCPUs (Intel Xeon), summing to 7.0 min.", "r²SCAN single point, 4 runs: from 26 s (15 atoms, 169 k-points, cell with vacuum) to 56 s (5 atoms, 2,250 k-points) on 4 vCPUs (AMD EPYC), summing to 2.5 min.", "Together these used 4.0 vCPU-hours.", "These runs were for 5 cuts of its faces together."]}}